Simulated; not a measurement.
{"formula": "RuPt8", "space_group": "I4/mmm", "property": "orbital make-up of the electronic states", "method": {"name": "r²SCAN, with Löwdin's projections of the states", "program": "our DFT code", "known_error": "In our tests on 61 crystals, our DFT code and VASP agreed within 0.05 eV on a centre and 1 point on a share nine times in ten, but another choice of orbitals often changes a share by 10 to 60% of itself, and typically moves a centre by 0.1 eV, or by 0.3 for an early metal's d and 0.7 for a metal's p."}, "notes": ["Our DFT code projects the states on free atoms' orbitals, made orthogonal by Löwdin's method, and our own script averages over energy, so counts and shares are approximate.", "A shell's centre is the mean energy of the middle 80% of its filled states, over all its element's atoms, and its marks are the means around their 10% and 90% points. Its count includes its share of the bonds, so a formally empty shell has one too.", "Energies are from the Fermi level, and states are counted down to −12 eV. A shell may have gaps between its marks, so its centre is a mean and needn't be a level. Weight in a distant band can pull a mark far out, and the centre too.", "Densities of states are of both spins, and are converged to about 5%, except beside narrow peaks and in dips. Those at the Fermi level are averaged over about 0.1 eV, so beside a steep edge they take in its tail.", "The rest of the states lies in shells that aren't named, such as most elements' outer s, or in no orbital, as between the atoms. Most metals' empty p shells aren't projected on, so their neighbours' counts and shares take in part of that weight.", "These states are calculated without spin–orbit coupling, which would split Pt 5d.", "The remaining notes are on the crystal's structure and ground state.", "The magnetic orders were compared without spin–orbit coupling, which is strong on Ru, and can change which is lowest.", "r²SCAN can give a metal moments that are too large, or that the real one lacks, and can choose the wrong order."], "structure": {"cell": {"a": 8.353, "c": 3.937}, "sites": [["Ru", "2a", 0, 0, 0], ["Pt", "8h", 0.3364, 0.3364, 0], ["Pt", "8i", 0.3307, 0, 0]], "relaxed_in": "r²SCAN", "starting_structure": "a calculated one, made by putting other elements into a structure from the Materials Project or the Crystallography Open Database and relaxing it with the learned potential PET-OMat"}, "values": {"filled_shells": {"Ru 4d": {"electrons_per_atom": 7.0, "centre_eV": -3.26, "lower_mark_eV": -6.2, "upper_mark_eV": -0.6}, "Pt 5d": {"electrons_per_atom": 8.9, "centre_eV": -3.51, "lower_mark_eV": -6.2, "upper_mark_eV": -0.8}}, "states_at_the_fermi_level_per_eV_per_atom": 0.92, "mean_states_per_eV_per_atom_in_ranges_from_the_fermi_level": {"−1.5 to 0 eV": 1.19, "−0.3 to 0 eV": 1.16, "0 to 0.3 eV": 0.9, "0 to 1.5 eV": 0.69}, "shares_at_the_fermi_level_percent": {"Pt 5d": 83, "Ru 4d": 11, "the rest": 6}, "states_at_the_fermi_level_per_eV_per_atom_of_its_element": {"Ru 4d": 0.91, "Pt 5d": 0.86}}, "ground_state": {"method": "r²SCAN", "program": "our DFT code", "energy_above_hull_meV_per_atom": 0, "magnetic_order": "ferromagnetic"}, "notes_on_the_results": {"notes": ["Within 1.5 eV of the Fermi level the density of states, per eV and atom and averaged over about 0.1 eV, is highest (1.38) at −0.35 eV. Within 1.5 eV of the Fermi level it is lowest (0.32) at the upper end of that range."]}, "run_times": {"this_property": ["Our DFT code, r²SCAN single point with density of states (9 atoms, 10×10×10 k-mesh, 18×18×18 k-mesh for the density of states, spin-polarised): 73 s on 16 vCPUs (AMD EPYC)."]}}